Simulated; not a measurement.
{"formula": "Ba2Sn3Ge2", "space_group": "C2/m", "property": "Bader charges", "method": {"name": "r²SCAN, with Bader's analysis of the density", "program": "our DFT code", "known_error": "In our tests on over 100 crystals, our DFT code's and VASP's mean charges of an element differed by 0.01 e in the median, and by about 0.3 e at most, in perchlorates, where our DFT code's match a calculation with all the electrons."}, "notes": ["A Bader charge is not an oxidation state: in a salt it's usually smaller, and in an alloy it also counts how the atoms share the space.", "Our own script averages the atoms' charges, and gives any maximum of the density on a bond between two like atoms of a non-metal or metalloid to those atoms.", "Electrons between the atoms, as in an electride, count as an atom's unless the density has a maximum there.", "The values leave out spin–orbit coupling."], "structure": {"cell": {"a": 13.223, "b": 4.383, "c": 7.63, "beta": 90.36}, "sites": [["Ba", "4i", 0.3519, 0, 0.2769], ["Sn", "2a", 0, 0, 0], ["Sn", "4i", 0.3654, 0, 0.791], ["Ge", "4i", 0.0714, 0, 0.3965]], "relaxed_in": "r²SCAN", "starting_structure": "a calculated one from the Alexandria database"}, "values": {"mean_charges_e": {"Ba": 1.25, "Sn": -0.36, "Ge": -0.7}, "mean_basin_volumes_Å3": {"Ba": 29.4, "Sn": 35.3, "Ge": 28.2}}, "ground_state": {"method": "r²SCAN", "program": "our DFT code", "energy_above_hull_meV_per_atom": 82, "magnetic_order": "none"}, "run_times": {"this_property": ["Our DFT code, r²SCAN single point with Bader charges (7 atoms, 384 k-points): 37 s on 4 vCPUs (AMD EPYC)."]}}